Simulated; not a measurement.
{"formula": "C8H16I4O4U", "space_group": "P2_1/c", "property": "electric field gradients and quadrupole couplings", "method": {"name": "r²SCAN+rVV10", "program": "dft", "known_error": "In our tests on 74 crystals, none a known magnet or with a U, 83 quadrupole couplings lay typically 10% from the measured ones, but small ones can be far off, and in four salts with nearly degenerate d orbitals Fe's Mössbauer splittings were mostly 1.6 to 3 times too large."}, "notes": ["The gradients are for atoms at rest. Vzz is the tensor's principal value of largest size. A coupling is the size of eQVzz/h, for the isotope's tabulated quadrupole moment Q (Stone, IAEA, INDC(NDS)-0833, 2021). A site's number counts its element's sites in the structure's order.", "Spin–orbit coupling is left out, which can move the gradients at and beside U and I. In our tests it moved some heavy elements' by next to nothing, and Bi's in Bi₂Se₃ by over half.", "The gradients are those of the magnetic state, whose order, uneven filling of the orbitals or slight distortion can give a site a gradient or an asymmetry that the structure's symmetry forbids. Where it makes a site's atoms differ, the largest is given. An NQR line leaves out the hyperfine field of that order, which would split it.", "Our tests had no ²H. Where water or a CH₃, NH₃ or NH₄ group turns, a measured coupling is an average, and can be far smaller.", "The remaining notes are on the crystal's structure and ground state.", "A partly filled 5f shell has several states in r²SCAN, and a calculation can end in one that is up to 0.1 eV per atom above the lowest, with another gap and another ranking of the magnetic orders.", "The ground state's moments on uranium are the spins alone, without the orbital moments that spin–orbit coupling brings. The real moments on uranium, and their order, may be quite different, or they may vanish.", "r²SCAN puts the filled 5f levels of uranium too high and the empty ones too low, so the real gap may be much wider than r²SCAN's.", "With spin–orbit coupling a gap in r²SCAN+rVV10 is usually too narrow, so it needn't be nearer the real one than the gap without.", "r²SCAN+rVV10 can choose the wrong magnetic order, or give one to a crystal that really has none."], "caution": "Some of these results are doubtful; see the notes after them.", "structure": {"cell": {"a": 8.335, "b": 8.712, "c": 15.213, "beta": 122.35}, "sites": [["U", "2a", 0, 0, 0], ["H", "4e", 0.1734, 0.0673, 0.6462], ["H", "4e", 0.1635, 0.1806, 0.2843], ["H", "4e", 0.1717, 0.5684, 0.9569], ["H", "4e", 0.1673, 0.679, 0.3147], ["H", "4e", 0.2863, 0.0584, 0.7839], ["H", "4e", 0.2902, 0.5611, 0.8881], ["H", "4e", 0.2927, 0.1747, 0.2207], ["H", "4e", 0.2899, 0.6723, 0.4536], ["C", "4e", 0.1651, 0.1053, 0.7125], ["C", "4e", 0.1696, 0.2219, 0.2185], ["C", "4e", 0.1666, 0.6066, 0.8866], ["C", "4e", 0.1693, 0.7205, 0.383], ["O", "4e", 0.0017, 0.1616, 0.1247], ["O", "4e", 0.0023, 0.5468, 0.7964], ["I", "4e", 0.2971, 0.6962, 0.6691], ["I", "4e", 0.3021, 0.1941, 0.0078]], "relaxed_in": "r²SCAN+rVV10", "starting_structure": "a measured one from the Crystallography Open Database"}, "values": {"sites": {"U": {"Vzz_1e21_V_per_m2": null}, "H1": {"Vzz_1e21_V_per_m2": 2.58, "asymmetry": 0.07, "isotope": "2H", "quadrupole_coupling_size_MHz": 0.179, "highest_NQR_line_MHz": 0.137}, "H2": {"Vzz_1e21_V_per_m2": 2.62, "asymmetry": 0.07, "isotope": "2H", "quadrupole_coupling_size_MHz": 0.181, "highest_NQR_line_MHz": 0.139}, "H3": {"Vzz_1e21_V_per_m2": 2.58, "asymmetry": 0.07, "isotope": "2H", "quadrupole_coupling_size_MHz": 0.178, "highest_NQR_line_MHz": 0.137}, "H4": {"Vzz_1e21_V_per_m2": 2.63, "asymmetry": 0.07, "isotope": "2H", "quadrupole_coupling_size_MHz": 0.182, "highest_NQR_line_MHz": 0.139}, "H5": {"Vzz_1e21_V_per_m2": 2.68, "asymmetry": 0.07, "isotope": "2H", "quadrupole_coupling_size_MHz": 0.185, "highest_NQR_line_MHz": 0.143}, "H6": {"Vzz_1e21_V_per_m2": 2.7, "asymmetry": 0.08, "isotope": "2H", "quadrupole_coupling_size_MHz": 0.187, "highest_NQR_line_MHz": 0.144}, "H7": {"Vzz_1e21_V_per_m2": 2.67, "asymmetry": 0.1, "isotope": "2H", "quadrupole_coupling_size_MHz": 0.185, "highest_NQR_line_MHz": 0.143}, "H8": {"Vzz_1e21_V_per_m2": 2.67, "asymmetry": 0.11, "isotope": "2H", "quadrupole_coupling_size_MHz": 0.184, "highest_NQR_line_MHz": 0.143}, "C1": {"Vzz_1e21_V_per_m2": 3.66, "asymmetry": 0.29}, "C2": {"Vzz_1e21_V_per_m2": 5.4, "asymmetry": 0.13}, "C3": {"Vzz_1e21_V_per_m2": 3.58, "asymmetry": 0.27}, "C4": {"Vzz_1e21_V_per_m2": 5.34, "asymmetry": 0.12}, "O1": {"Vzz_1e21_V_per_m2": -16.9, "asymmetry": 0.7, "isotope": "17O", "quadrupole_coupling_size_MHz": 10.5, "highest_NQR_line_MHz": 2.92}, "O2": {"Vzz_1e21_V_per_m2": -19.1, "asymmetry": 0.86, "isotope": "17O", "quadrupole_coupling_size_MHz": 11.8, "highest_NQR_line_MHz": 3.2}, "I1": {"Vzz_1e21_V_per_m2": 14.0, "asymmetry": 0.19, "Vzz_axis": "towards a neighbouring U", "isotope": "127I", "quadrupole_coupling_size_MHz": 232, "highest_NQR_line_MHz": 69.2}, "I2": {"Vzz_1e21_V_per_m2": 14.6, "asymmetry": 0.14, "Vzz_axis": "towards a neighbouring U", "isotope": "127I", "quadrupole_coupling_size_MHz": 242, "highest_NQR_line_MHz": 72.4}}}, "ground_state": {"method": "r²SCAN+rVV10", "program": "dft", "energy_above_hull_meV_per_atom": 189, "magnetic_order": "antiferromagnetic", "kind_of_order_is_decided_in_this_method": false}, "notes_on_the_results": {"notes": ["In 10²¹ V/m², Vzz comes out as −31.3 (asymmetry 0.05) at U. That isn't given as a value, since the f shell may be partly filled, and this calculation can't be relied on for which of its orbitals are filled.", "By Löwdin's projections, I1's p orbital along the axis of Vzz holds 1.67 electrons, and the two across it 1.83 each on average; I2's p orbital along the axis of Vzz holds 1.68 electrons, and the two across it 1.83 each on average. These counts move charge from anions to cations, so they compare only between sites with like neighbours, and to about 0.03 electron. In our tests an imbalance of under 0.2 electron followed the gradient poorly.", "Where the asymmetry is near 1, Vzz's sign and axis say little.", "The remaining notes are on the crystal's structure and ground state.", "The magnetic order is undecided, since the lowest states are too close to rank with confidence. The spins lie 8.3 Å or more apart and hardly couple, so they would be paramagnetic at all but the lowest temperatures.", "The ground state's band edges weren't searched for again with spin–orbit coupling, so its gap with that may be too wide."]}, "run_times": {"this_property": ["r²SCAN+rVV10 single point with electric field gradients (66 atoms, 54 k-points, spin-polarised): 8.1 min on 16 vCPUs (Intel Xeon).", "r²SCAN+rVV10 single point (66 atoms, 54 k-points, spin-polarised): 11 min on 16 vCPUs (Intel Xeon).", "Together these used 5.0 vCPU-hours."]}}